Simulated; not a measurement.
{"formula": "PuSb2", "space_group": "Cmce", "property": "a calculation that gave no result", "of": {"calculation": "a slab", "settings": {"faces": 3, "most_electrons": 2100, "hybrid_electrons": 1200, "states": true, "thickness": 12, "hybrid": false}, "face": "(1 1 0)", "cut": "2 of 2"}, "method": {"name": "a slab, for the crystal as relaxed in r²SCAN+rVV10", "program": "dft"}, "notes": ["The remaining notes are on the crystal's structure and ground state.", "A partly filled 5f shell has several states in r²SCAN, and a calculation can end in one that is up to 0.1 eV per atom above the lowest, with another gap and another ranking of the magnetic orders. In our tests, r²SCAN's volumes for metals with moments on plutonium ran from 6% too small to 10% too large.", "The ground state's moments on plutonium are the spins alone, without the orbital moments that spin–orbit coupling brings. The real moments on plutonium, and their order, may be quite different, and in many such metals they vanish.", "DFT can miss strong correlation in the 5f bands of plutonium, so the real states at the Fermi level may be quite different.", "r²SCAN+rVV10 can give a metal moments that are too large, or that the real one lacks, and can choose the wrong order."], "structure": {"cell": {"a": 6.202, "b": 6.107, "c": 17.607}, "sites": [["Pu", "8f", 0, 0.1389, 0.1087], ["Sb", "8e", 0.25, 0.3796, 0.25], ["Sb", "8f", 0, 0.1424, 0.4351]], "relaxed_in": "r²SCAN+rVV10", "starting_structure": "a calculated one from the Materials Project"}, "ground_state": {"method": "r²SCAN+rVV10", "program": "dft", "energy_above_hull_meV_per_atom": 0, "magnetic_order": "antiferromagnetic"}, "notes_on_the_results": {"notes": ["The slab of (1 1 0) gave no values. A run needed more time or memory than it was given."]}, "run_times": {"this_calculation": ["The learned potential PET-OMat, first guess at the structure, which DFT may not use (24 atoms): 9 s on 4 vCPUs (AMD EPYC).", "The learned potential PET-OMat, screening and relaxations of candidate slabs, 3 runs (at most 96 atoms): from 66 s (1 face) to 6.2 min (14 faces) on 16 vCPUs, summing to 8.4 min.", "r²SCAN+rVV10 relaxation in a fixed cell (24 atoms, 36 k-points, spin-polarised, cell with vacuum, 4 steps): 9.4 min on 16 vCPUs (Intel Xeon).", "r²SCAN+rVV10 single point, 2 runs (24 atoms, spin-polarised): 6.6 min (324 k-points) and 7.9 min (81 k-points, cell with vacuum) on 16 vCPUs (Intel Xeon).", "r²SCAN+rVV10 relaxation in a fixed cell, with its SCF unconverged, 8 runs (72 atoms, spin-polarised, cell with vacuum): from 32 min (15 k-points) to 2.3 h (10 k-points) on 32 vCPUs (Intel Xeon), summing to 9.5 h.", "r²SCAN+rVV10 relaxation in a fixed cell, out of memory, 4 runs (72 atoms, spin-polarised, cell with vacuum): from 7 s to 8 s (both of those: 10 k-points) on 32 vCPUs (Intel Xeon), summing to 31 s.", "Together these used 314 vCPU-hours."]}}